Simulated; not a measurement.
{"formula": "Ca2(Cl2)(SO4)2", "space_group": "C2/m", "property": "spin–orbit splittings at the band edges", "method": {"name": "r²SCAN with spin–orbit coupling", "program": "dft", "known_error": "In our tests on 11 semiconductors with no atom heavier than tellurium, r²SCAN's split-off energies were typically 5% under the measured ones (in Carrier and Wei, arXiv:cond-mat/0403409), while its gaps are usually too narrow, and its spin splittings have had only one test against measurement (Sakano et al., arXiv:1205.3005)."}, "notes": ["The bands, and so the gap, were made self-consistent with spin–orbit coupling, with no atom moved.", "The crystal has an inversion, which with time reversal keeps every level twofold, so no band's spins are split.", "Coordinates of k are in the reciprocal axes of the conventional cell.", "The remaining notes are on the crystal's structure and ground state.", "The gap in r²SCAN is typically 20 to 30% too narrow, by our tests."], "structure": {"cell": {"a": 11.053, "b": 6.241, "c": 6.553, "beta": 100.75}, "sites": [["Ca", "4i", 0.2023, 0, 0.3158], ["S", "4i", 0.139, 0, 0.7539], ["Cl", "4i", 0.4836, 0, 0.8459], ["O", "4i", 0.0061, 0, 0.7442], ["O", "4i", 0.2052, 0, 0.969], ["O", "8j", 0.1762, 0.1894, 0.6393]], "relaxed_in": "r²SCAN", "starting_structure": "a calculated one from the Alexandria database"}, "values": {"r²SCAN_gap_without_the_coupling_eV": 2.51, "r²SCAN_gap_with_the_coupling_eV": 2.51, "valence_top_at": "near k = (0.94, 0, −0.36)", "conduction_bottom_at": "zone-boundary point k = (0, 0, 0.5)", "valence_spin_splitting_meV": 0, "valence_spin_splitting_coefficient_α_eV_Å": 0, "conduction_spin_splitting_meV": 0, "conduction_spin_splitting_coefficient_α_eV_Å": 0}, "ground_state": {"method": "r²SCAN", "program": "dft", "energy_above_hull_meV_per_atom": 78, "magnetic_order": "none"}, "notes_on_the_results": {"notes": ["Without the coupling, neither edge is a threefold level that lies clear of the other bands, so no split-off energy is given."]}, "run_times": {"this_property": ["r²SCAN+SOC single point with band energies (14 atoms, 48 k-points, with a search for the band edges over many further k-points): 18 s on 16 vCPUs (Intel Xeon)."]}}